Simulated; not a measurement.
{"formula": "SrHo2CuO5", "space_group": "Pnma", "property": "magnetic ground state among collinear orders", "method": {"name": "r²SCAN+U (U = 3 eV on Cu)", "program": "our DFT code", "known_error": "It can choose the wrong order, or give one to a crystal that really has none, and on three antiferromagnets of divalent Cu in our tests, r²SCAN with a U made the strongest coupling 1.3 to 1.9 times the measured one. Its competing phases and elements may have used any of our builds. Put on one zero, their energies agreed within 0.13 meV per atom in nine of ten, but about one magnetic run in fifty ended in another state."}, "notes": ["The moments are spins alone, and a site's is that within a sphere whose radius is about 0.4 of its atom's shortest bond.", "A label such as O2 counts that element's sites, in the structure's order.", "Ho is calculated as trivalent, with its 4f electrons held in the core, so their moment and levels are left out. Its PAW file is pslibrary's, regenerated with an added f projector that was set by agreement with VASP.", "In our tests on ten oxides and oxychlorides of divalent Cu, the gap in r²SCAN with a U missed measured ones by 0.4 eV on average, and was from 1.0 too narrow to 0.4 too wide."], "caution": "Some of these results are doubtful; see the notes after them.", "values": {"magnetic_order_without_4f_moments": "antiferromagnetic", "kind_of_order_is_decided_in_this_method": true, "net_moment_without_4f_moments_μB_per_formula_unit": 0.0, "site_moments_without_4f_moments_μB": {"Cu": [0.66, -0.66], "O2": [0.08, -0.08], "O3": [0.08, -0.08]}, "list_of_orders": [{"order": "the ground state's order (spins opposed in half of the Cu–Cu pairs at 4.96 Å, half at 5.66 Å, none at 5.99 Å and all at 7.05 Å)", "energy_meV_per_magnetic_atom": -7.5}, {"order": "spins opposed in half of the Cu–Cu pairs at 4.96 Å, half at 5.66 Å, none at 5.99 Å and none at 7.05 Å", "energy_meV_per_magnetic_atom": -7.5}, {"order": "spins opposed in none of the Cu–Cu pairs at 4.96 Å, all at 5.66 Å, all at 5.99 Å and none at 7.05 Å", "energy_meV_per_magnetic_atom": -6.8}, {"order": "spins opposed in all of the Cu–Cu pairs at 4.96 Å, none at 5.66 Å, all at 5.99 Å and none at 7.05 Å", "energy_meV_per_magnetic_atom": -5.8}, {"order": "parallel spins", "energy_meV_per_magnetic_atom": 0}]}, "structure": {"cell": {"a": 11.949, "b": 5.578, "c": 7.049}, "sites": [["Sr", "4c", 0.0887, 0.25, 0.0797], ["Ho", "4c", 0.2124, 0.25, 0.6161], ["Ho", "4c", 0.4266, 0.25, 0.8955], ["Cu", "4c", 0.3382, 0.25, 0.2837], ["O", "4c", 0.4046, 0.25, 0.5749], ["O", "8d", 0.0665, 0.5072, 0.6662], ["O", "8d", 0.2244, 0.0052, 0.3519]], "relaxed_in": "r²SCAN+U (U = 3 eV on Cu)", "starting_structure": "a measured one from the Crystallography Open Database"}, "ground_state": {"method": "r²SCAN+U", "program": "our DFT code", "energy_above_hull_meV_per_atom": 22}, "notes_on_the_results": {"notes": ["By their coarse meshes of k-points, the list's energies can be several meV off.", "Spins are opposed in half of the Cu–Cu pairs at 4.96 Å and in all at 5.58 Å. The spins form alternating (011) layers, 4.4 Å apart.", "This is the lowest state found from 14 collinear starts. The list's distances and energies, per Cu, are from rougher runs with fewer k-points, on the structure relaxed from parallel spins. With the full k-points, and relaxed only where that promised a gain, this state lies 7.6 meV per Cu below parallel spins. Relaxing this order promised next to no gain, so its structure is the one to which the parallel start relaxed. The list leaves out further states, from −4.7 up.", "The electrons with a U may settle in several states, and this is the lowest that a search found in this cell."]}}